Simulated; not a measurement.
{"formula": "Li2SrSiTe4", "space_group": "I-42m", "property": "Bader charges", "method": {"name": "r²SCAN+rVV10, with Bader's analysis of the density", "program": "our DFT code", "known_error": "In our tests on over 100 crystals, our DFT code's and VASP's mean charges of an element differed by 0.01 e in the median, and by about 0.3 e at most, in perchlorates, where our DFT code's match a calculation with all the electrons."}, "notes": ["A Bader charge is not an oxidation state: in a salt it's usually smaller, and in an alloy it also counts how the atoms share the space.", "Our own script averages the atoms' charges, and gives any maximum of the density on a bond between two like atoms of a non-metal or metalloid to those atoms.", "The values leave out spin–orbit coupling.", "The remaining notes are on the crystal's structure and ground state.", "Without spin–orbit coupling, a narrow gap in r²SCAN+rVV10 of a compound of Sb, Te, Hg or Tl can be too wide as well as too narrow."], "values": {"mean_charges_e": {"Li": 0.88, "Sr": 1.52, "Si": 0.96, "Te": -1.06}, "mean_basin_volumes_Å3": {"Li": 4.3, "Sr": 21.4, "Si": 15.0, "Te": 48.0}}, "structure": {"cell": {"a": 7.452, "c": 8.541}, "sites": [["Li", "4d", 0, 0.5, 0.25], ["Sr", "2a", 0, 0, 0], ["Si", "2b", 0, 0, 0.5], ["Te", "8i", 0.1967, 0.1967, 0.3342]], "relaxed_in": "r²SCAN+rVV10", "starting_structure": "a calculated one, made by putting other elements into a structure from the Materials Project or the Crystallography Open Database and relaxing it with the learned potential PET-OMat"}, "ground_state": {"method": "r²SCAN+rVV10", "program": "our DFT code", "energy_above_hull_meV_per_atom": 0, "magnetic_order": "none"}, "run_times": {"this_property": ["Our DFT code, r²SCAN+rVV10 single point with Bader charges (8 atoms, 192 k-points): 31 s on 4 vCPUs (Intel Xeon)."]}}